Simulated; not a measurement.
{"formula": "NaI3O8", "space_group": "P-4", "property": "piezoelectric response", "method": {"name": "r²SCAN, from the Berry phases and stresses of strained cells, the Born charges and the vibrations at Γ, at 0 K", "program": "dft", "known_error": "In our tests of r²SCAN on three crystals like wurtzite, d₃₃ was 2 to 20% from the measured one, and a soft crystal's coefficients, or those whose electrons' and atoms' parts largely cancel, can be much further off."}, "notes": ["The coefficients are the independent ones of one domain, in Voigt's notation, with x along a and y in the plane of a and b. e is for a held strain, and d for a free crystal. Both change sign in the inverted crystal.", "The values leave out spin–orbit coupling.", "The remaining notes are on the crystal's structure and ground state.", "The gap in r²SCAN is typically 20 to 30% too narrow, by our tests."], "structure": {"cell": {"a": 8.15, "c": 5.766}, "sites": [["Na", "1a", 0, 0, 0], ["Na", "1c", 0.5, 0.5, 0], ["I", "2g", 0, 0.5, 0.1059], ["I", "4h", 0.23, 0.2482, 0.613], ["O", "4h", 0.0133, 0.2257, 0.6583], ["O", "4h", 0.0891, 0.7343, 0.1412], ["O", "4h", 0.1675, 0.4472, 0.3017], ["O", "4h", 0.2682, 0.4272, 0.7873]], "relaxed_in": "r²SCAN", "starting_structure": "a calculated one from the Materials Project"}, "values": {"largest_longitudinal_e_C_per_m2": 0.68, "largest_longitudinal_d_pC_per_N": 35.6, "largest_shear_d_pC_per_N": 74.4, "size_of_hydrostatic_d_pC_per_N": 0.0, "largest_longitudinal_g_mV_m_per_N": 226, "largest_thickness_coupling_k2_percent": 10.7, "largest_shear_thickness_coupling_k2_percent": 23.3, "largest_clamped_film_e31f_C_per_m2": 0.84, "largest_harvesting_figure_GPa": 6.1, "e_C_per_m2": {"e14": -0.57, "e15": -0.22, "e31": -0.5, "e36": -0.36}, "d_pC_per_N": {"d14": -69.4, "d15": -26.8, "d31": -18.6, "d36": -22.5}, "elastic_constants_GPa": {"C11": 37.3, "C12": 9.3, "C13": 9.8, "C33": 35.5, "C44": 8.1, "C66": 17.4, "C16": -0.8}}, "ground_state": {"method": "r²SCAN", "program": "dft", "energy_above_hull_meV_per_atom": 0, "magnetic_order": "none"}, "notes_on_the_results": {"notes": ["The longitudinal e is largest in size along (x, y, z) = (0.71, 0.39, 0.58), at −0.68 C/m². Of that, −0.08 comes from the electrons with the atoms held, and −0.60 from the atoms' shifts.", "A plate's most nearly longitudinal thickness vibration has a coupling k² of up to 10.7%, with the plate's normal along (x, y, z) = (0.66, 0.34, 0.67). Along it, the static permittivity with the cell held is 12.9, and the stiffness against stretching is 32 GPa. A shear thickness vibration's k² is up to 23.3%, with the normal along (x, y, z) = (0.12, 0.53, 0.84). Its motion is along (x, y, z) = (0.94, −0.35, 0.07), with an e of 0.54 C/m² in size and a stiffness at zero field of 10.4 GPa. The static permittivity along that normal is 10.2.", "In a film that its substrate holds in the plane, the transverse coefficient e₃₁,f, which is the charge on its faces for a stretch in the plane, is up to 0.84 C/m² in size, with the film's normal along (x, y, z) = (−0.20, 0.86, 0.46). With that normal, e₃₁,f is −0.84 C/m² for a stretch along (x, y, z) = (0.72, −0.19, 0.66), against −0.13 for one across that. Of the −0.84, −0.06 comes from the electrons with the atoms held, and −0.78 from the atoms' shifts. The harvesting figure e₃₁,f²/ε is up to 6.1 GPa, with the normal along c, where e₃₁,f is 0.62 C/m² in size and the film's relative permittivity is 7.1.", "In size, the largest longitudinal d is 35.6 pC/N, along (x, y, z) = (0.70, 0.41, 0.58). The largest voltage coefficient g of a plate with electrodes on its faces, which is d over the free crystal's permittivity, both along its normal, is 226 mV m/N, along (x, y, z) = (0.64, 0.37, 0.67). The largest shear coefficient of any cut is 74.4 pC/N in size, with the field along (x, y, z) = (0.18, 0.98, 0.00), and the shear in the plane normal to the field. The crystal isn't polar, so an equal pressure on all sides gives no polarisation."]}, "run_times": {"this_property": ["r²SCAN DFPT Γ-point phonons, permittivity and Born charges with their ground state (24 atoms, 24 k-points, 96-point k-mesh for the field's response in a reduced basis): 22 min on 16 vCPUs (Intel Xeon).", "r²SCAN single point with Berry-phase polarisation, 3 runs (24 atoms, 45 k-points): 26 to 36 s each on 4 vCPUs (Intel Xeon), summing to 97 s.", "r²SCAN single point with Berry-phase polarisation, 2 runs (24 atoms, 45 k-points): 14 s each on 16 vCPUs (Intel Xeon).", "Together these used 6.0 vCPU-hours."]}}